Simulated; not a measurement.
{"material": "amorphous Al₂O₃", "defect": "F in place of O", "method": "These results are calculated by density functional theory, in the hybrid HSE06 unless a key names another functional. The film is modelled by 6 periodic cells, with no surface, which were chosen from 8 for a low energy and a wide gap. First the learned potential PET-MAD-S 1.6 quenched them from the melt at about 60 K/ps, with springs to keep hot anions from pairing. r²SCAN then aged each by keeping whichever of over 100 local disturbances lowered it, and r²SCAN+rVV10 relaxed it to zero stress. Plain r²SCAN then relaxed its atoms once more. Each site is a random O atom of a cell. The film only relaxes about the defect, and isn't melted or annealed with it, so an impurity that was there during growth may be bonded otherwise. Our plane-wave PAW DFT code relaxed each charge at fixed volume and spin, first in r²SCAN (500 eV) from distorted starts and from the neighbouring charges' structures, and then in HSE06 (450 eV) from the best of those, at the k-point (¼, ¼, ¼), with Γ too for the band edges. Spin–orbit coupling and zero-point motion are left out. Charged cells have Kumagai and Oba's correction, and vertical levels that of Gake et al., both in our own code, with the film's dielectric constants from perturbation theory in r²SCAN, at Γ in one to three of its cells.", "known_error": "In our tests, mostly on vacancies, H and main-group guests in oxides and nitrides, a site's thermodynamic level in HSE06 moved by 0.05 eV in VASP at the same structures (root mean square), by 0.2 in a cell four times as large, and by 0.2 with 60% more starts, which moved a mean of six sites by 0.1. Most hardly moved, and a few by 1 eV or more. Those starts moved HSE06's vertical levels by 0.4 eV, and formation energies in both HSE06 and r²SCAN by 0.2, apart from two sites in Si₃N₄. Where we compared them, HSE06's gaps of such cells lay from about 1.5 eV under measured ones (SiO₂ and AlN) to about 1 over (Nb₂O₅), so whether a level near an edge is in a real film's gap isn't settled.", "check_against_measurements": "In HSE06, eleven vertical levels in amorphous oxides were 0.9 eV from measured absorption, photoemission and detrapping energies (root mean square), which misses our bar of 0.6, though an absorption also has the attraction that these leave out. The error in a change was 1.2 eV, against 2.1 for predicting none. HSE06's thermodynamic levels in two silicate glasses failed against redox potentials in melts: under 80% of pairs were in order, and changes were worse than predicting none. A melt compensates each charge and these cells don't, and the errors follow the defect's charge, by about 1 eV for each unit.", "definitions": "A level is the Fermi level at which two relaxed charges are equal in energy, whatever barrier lies between them. A vertical level keeps the atoms of its first charge, and has no attraction between electron and hole. Each method's edges are its own highest filled and lowest empty levels of the same cell with nothing added. They can be tail states, and they and the film's own traps can lie on the miscoordinated atoms that a fast quench leaves. U is the level at which a charge gains an electron less that at which it loses one. It is given only at sites where every carrier is on or beside the defect, so its mean needn't be the difference of the mean levels. A carrier counts as spread if under about half of it lies in a sphere of 15 atoms' volume. So small a cell can't hold a shallow, hydrogen-like state. A state with no unpaired electron is spin-restricted. Each method has its own state of each charge, which is the lowest that it found, except that one with a spread carrier has to be 0.7 eV lower to count, and one with a carrier trapped elsewhere 0.5 eV. Charges that weren't tried can be lower, as the film itself can trap further carriers. A bond is any contact within 0.45 Å of the covalent radii's sum that no third atom bridges at over 80°. Formation energies have the Fermi level at the method's own valence edge, and exchange atoms with F₂ molecules and O₂ molecules. They leave out what the glass itself gained, where undoing the defect shows a gain. An atom's spin or share is that in its Voronoi cell.", "charges_tried": ["+1", "0", "−1"], "site": "2 of 6", "place_angstrom": [5.16, 1.19, 7.84], "bonds_of_the_O_that_was_there_in_r2scan": "Al at 1.76, Al at 1.78, Al at 1.80 Å", "the_host_cells_atoms_by_number_of_bonds_in_r2scan": {"Al": {"4": 15, "5": 23, "6": 6}, "O": {"3": 53, "4": 13}}, "structure_before_relaxing_made_from_the_r2scan_host": {"lattice_angstrom": [[10.613, 0.201, -0.081], [0.205, 10.437, 0.081], [-0.082, 0.079, 10.507]], "positions_angstrom": {"Al1": [0.09, 1.56, 0.84], "Al2": [10.36, 4.73, 2.03], "Al3": [6.08, 9.12, 5.41], "Al4": [9.08, 7.19, 0.72], "Al5": [10.92, 10.19, 6.19], "Al6": [1.1, 4.56, 4.69], "Al7": [6.62, 8.23, 0.24], "Al8": [9.06, 8.56, 5.36], "Al9": [1.17, 6.33, 0.69], "Al10": [4.14, 3.89, 6.07], "Al11": [7.08, 5.2, 1.77], "Al12": [8.58, 2.74, 2.85], "Al13": [2.58, 0.48, 10.49], "Al14": [9.51, 4.34, 10.03], "Al15": [2.22, 7.5, 3.26], "Al16": [2.23, 0.08, 2.8], "Al17": [2.49, 2.92, 2.47], "Al18": [5.13, 1.25, 6.06], "Al19": [7.21, 7.86, 8.08], "Al20": [0.53, 5.56, 7.91], "Al21": [8.42, 10.6, 7.16], "Al22": [1.73, 3.21, 9.79], "Al23": [7.7, 0.56, 4.2], "Al24": [4.94, 3.39, 0.65], "Al25": [4.23, 6.46, 1.15], "Al26": [4.42, 6.78, 4.52], "Al27": [8.57, 10.39, 1.24], "Al28": [3.4, 0.84, 7.99], "Al29": [3.11, 9.39, 5.75], "Al30": [7.22, 7.48, 3.51], "Al31": [3.38, 5.25, 9.05], "Al32": [4.31, 8.61, 8.99], "Al33": [5.32, 0.55, 1.58], "Al34": [9.28, 2.84, 5.79], "Al35": [1.35, 7.0, 5.89], "Al36": [0.6, 8.96, 0.97], "Al37": [8.89, 1.88, 8.99], "Al38": [0.77, 8.59, 8.83], "Al39": [8.07, 4.79, 7.88], "Al40": [5.87, 0.5, 9.29], "Al41": [1.98, 2.05, 5.36], "Al42": [5.67, 2.74, 3.42], "Al43": [5.21, 6.2, 7.2], "Al44": [8.29, 5.3, 4.63], "O45": [8.32, 8.74, 7.01], "O46": [2.55, 9.13, 3.89], "O47": [5.61, 7.96, 4.1], "O48": [4.9, 7.86, 0.37], "O49": [7.68, 9.16, 4.2], "O50": [2.32, 1.61, 3.64], "O51": [1.3, 4.11, 2.92], "O52": [4.42, 4.56, 7.69], "O53": [2.65, 3.84, 5.13], "O54": [8.09, 3.51, 9.12], "O55": [4.93, 5.49, 5.53], "O56": [3.56, 0.18, 1.6], "O57": [6.92, 5.65, 3.52], "O58": [7.93, 7.68, 9.81], "O59": [6.89, 6.04, 7.9], "O60": [4.64, 10.19, 5.4], "O61": [0.76, 0.08, 1.77], "O62": [8.58, 7.0, 4.72], "O63": [9.1, 1.82, 7.19], "O64": [3.36, 1.94, 6.51], "O65": [9.35, 4.43, 3.54], "O66": [6.83, 9.94, 0.89], "O67": [7.57, 0.63, 8.7], "O68": [8.4, 4.39, 6.17], "O69": [5.33, 2.82, 5.15], "O70": [6.1, 9.01, 8.99], "O71": [10.71, 7.76, 10.08], "O72": [4.14, 6.87, 8.51], "O73": [3.13, 7.54, 5.64], "O74": [3.75, 6.57, 2.88], "O75": [10.49, 2.8, 9.6], "O76": [10.85, 8.54, 5.49], "O77": [1.85, 2.16, 0.93], "O78": [9.48, 8.92, 1.32], "O79": [8.15, 2.31, 4.53], "O80": [1.4, 6.33, 4.22], "O81": [1.78, 4.55, 8.55], "O82": [2.77, 6.14, 10.64], "O83": [0.5, 5.4, 6.19], "O84": [0.35, 2.83, 5.37], "O85": [1.73, 7.82, 1.67], "O86": [5.88, 7.9, 6.69], "O87": [1.59, 0.27, 5.76], "O88": [7.36, 7.29, 1.71], "O89": [10.36, 6.49, 1.81], "O90": [0.6, 4.6, 0.35], "O91": [8.48, 0.91, 2.59], "O92": [9.6, 5.42, 8.55], "O93": [9.32, 0.88, 0.03], "O94": [9.36, 10.47, 5.44], "O95": [4.26, 3.12, 2.33], "O96": [1.21, 7.22, 7.77], "O97": [6.96, 3.41, 2.33], "O98": [9.81, 3.02, 1.61], "O99": [6.74, 0.37, 5.86], "O100": [2.28, 1.61, 9.1], "O101": [5.49, 5.13, 0.93], "O102": [5.94, 1.0, 3.18], "O103": [5.6, 1.76, 0.26], "O104": [8.56, 5.19, 0.74], "O105": [3.3, 9.5, 7.62], "O106": [3.5, 3.78, 10.14], "O107": [4.25, 10.33, 9.73], "O108": [1.6, 9.6, 10.1], "O109": [10.49, 9.99, 7.86], "F110": [5.16, 1.19, 7.84]}}, "gap_in_hse06_ev": 5.55, "gap_in_r2scan_ev": 4.45, "levels": [{"charges": "+1/0", "above_valence_edge_in_hse06_ev": 5.65, "below_conduction_edge_in_hse06_ev": -0.09, "above_valence_edge_in_r2scan_ev": 4.78, "notes_on_hse06": ["Here it lies above the conduction edge, so charge 0 is at best metastable.", "Here the spin changes on the atoms beside the F, and hardly on the F itself."]}, {"charges": "0/−1", "above_valence_edge_in_hse06_ev": 4.39, "below_conduction_edge_in_hse06_ev": 1.17, "above_valence_edge_in_r2scan_ev": 3.56, "notes_on_hse06": ["Here the spin changes on the atoms beside the F, and hardly on the F itself."]}, {"charges": "+1/−1", "above_valence_edge_in_hse06_ev": 5.02, "below_conduction_edge_in_hse06_ev": 0.54, "above_valence_edge_in_r2scan_ev": 4.17}], "vertical_levels": [{"from_charge": "0", "to_charge": "+1", "above_valence_edge_in_hse06_ev": 2.77, "below_conduction_edge_in_hse06_ev": 2.79}], "u_by_charge_in_hse06_ev": {"0": -1.26}, "states_in_hse06": [{"charge": "+1", "unpaired_electrons": 0, "lowest_of_the_charges_tried_at_fermi_levels": "below 5.02 eV", "formation_energy_in_hse06_ev": -3.19, "formation_energy_in_r2scan_ev": -2.3, "correction_included_in_hse06_ev": 0.23, "bonds_of_the_added_F": "Al at 1.90, Al at 1.95, Al at 1.96 Å", "other_minima": [{"uncorrected_energy_over_this_in_hse06_ev": 0.23, "unpaired_electrons": 0}], "unpaired_electrons_tried_in_either_method": [0], "starts": {"HSE06": 2, "r²SCAN": 12}, "largest_force_ev_per_angstrom": 0.02, "relaxed_positions_of_atoms_that_moved_over_0.15_angstrom": {"Al18": [5.07, 1.23, 5.9], "Al40": [5.91, 0.44, 9.44]}}, {"charge": "0", "unpaired_electrons": 1, "carriers": "on or beside the defect", "formation_energy_in_hse06_ev": 2.46, "formation_energy_in_r2scan_ev": 2.48, "bonds_of_the_added_F": "Al at 1.78, Al at 2.06 Å", "atoms_with_most_spin": [{"atom": "Al18", "spin": 0.25, "from_the_added_atom_angstrom": 2.1, "bonds": "O at 1.83, O at 1.83, O at 1.86, O at 1.89, F at 2.06 Å"}, {"atom": "Al28", "spin": 0.16, "from_the_added_atom_angstrom": 2.9, "bonds": "O at 1.75, O at 1.80, O at 1.83, O at 1.86 Å"}], "other_minima": [{"uncorrected_energy_over_this_in_hse06_ev": -0.29, "unpaired_electrons": 1, "carriers": "some trapped elsewhere in the film"}], "unpaired_electrons_tried_in_either_method": [1], "starts": {"HSE06": 2, "r²SCAN": 18}, "largest_force_ev_per_angstrom": 0.039, "relaxed_positions_of_atoms_that_moved_over_0.15_angstrom": {"Al19": [7.34, 7.83, 8.3], "Al28": [3.16, 0.75, 7.87], "Al29": [3.01, 9.41, 5.56], "Al32": [4.53, 8.57, 8.2], "Al36": [0.72, 8.93, 0.88], "Al38": [0.97, 8.58, 8.78], "Al40": [5.78, 1.05, 9.15], "O48": [5.03, 7.91, 0.93], "O58": [8.0, 7.67, 9.94], "O60": [4.55, 10.22, 5.26], "O70": [6.04, 8.75, 9.1], "O71": [10.88, 7.78, 10.04], "O73": [3.02, 7.56, 5.51], "O74": [3.67, 6.46, 2.97], "O86": [5.54, 8.03, 6.74], "O88": [7.52, 7.26, 1.81], "O100": [2.14, 1.59, 9.02], "O105": [3.1, 9.44, 7.49], "O107": [4.38, 10.68, 9.43], "O108": [1.79, 9.57, 10.06], "F110": [5.62, 2.21, 7.81]}}, {"charge": "−1", "unpaired_electrons": 0, "carriers": "on or beside the defect", "lowest_of_the_charges_tried_at_fermi_levels": "above 5.02 eV", "formation_energy_in_hse06_ev": 6.85, "formation_energy_in_r2scan_ev": 6.03, "correction_included_in_hse06_ev": 0.08, "bonds_of_the_added_F": "Al at 1.90, Al at 1.91 Å", "shortest_new_or_shortened_unbridged_contacts_between_the_films_cations": ["Al28–Al40 at 2.58 Å"], "other_minima": [{"uncorrected_energy_over_this_in_hse06_ev": -0.37, "unpaired_electrons": 0, "carriers": "some trapped elsewhere in the film"}], "unpaired_electrons_tried_in_either_method": [0, 2], "starts": {"HSE06": 2, "r²SCAN": 35}, "largest_force_ev_per_angstrom": 0.016, "relaxed_positions_of_atoms_that_moved_over_0.15_angstrom": {"Al1": [0.03, 1.41, 0.87], "Al5": [11.07, 10.17, 6.22], "Al8": [9.11, 8.55, 5.5], "Al12": [8.49, 2.55, 2.73], "Al13": [2.27, 0.23, 10.34], "Al18": [5.25, 1.37, 5.91], "Al23": [7.91, 0.52, 4.34], "Al27": [8.35, 10.38, 1.23], "Al29": [3.25, 9.43, 5.64], "Al32": [4.14, 8.47, 8.89], "Al33": [5.19, 0.53, 1.4], "Al36": [0.43, 9.06, 1.2], "Al38": [1.02, 8.58, 8.91], "Al40": [5.78, 1.17, 8.93], "Al42": [5.57, 2.72, 3.25], "Al44": [8.48, 5.31, 4.69], "O46": [2.75, 9.16, 3.83], "O50": [2.47, 1.64, 3.6], "O51": [1.43, 4.19, 2.86], "O56": [3.42, 0.14, 1.31], "O57": [7.16, 5.58, 3.53], "O60": [4.8, 10.25, 5.33], "O61": [0.54, 0.08, 2.26], "O62": [8.58, 7.02, 4.88], "O64": [3.55, 1.92, 6.49], "O65": [9.8, 4.69, 3.78], "O66": [6.69, 9.88, 0.95], "O69": [5.31, 2.88, 4.96], "O70": [5.88, 8.87, 9.01], "O71": [10.79, 7.9, 10.12], "O78": [9.32, 8.95, 1.34], "O79": [8.33, 2.31, 4.49], "O91": [8.31, 0.79, 2.65], "O93": [8.94, 1.15, 0.2], "O95": [4.21, 3.2, 2.2], "O98": [9.86, 3.0, 1.77], "O102": [5.68, 1.02, 2.98], "O103": [5.58, 1.84, 0.12], "O105": [3.5, 9.53, 7.45], "O107": [2.64, 9.06, 9.66], "O108": [0.75, 10.39, 10.51], "O109": [10.75, 9.95, 7.88], "F110": [5.96, 2.3, 7.42]}}]}